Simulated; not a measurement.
{"formula": "Ca3Rh2In3", "space_group": "P-62m", "property": "Bader charges", "method": {"name": "r²SCAN, with Bader's analysis of the density", "program": "our DFT code", "known_error": "In our tests on over 100 crystals, our DFT code's and VASP's mean charges of an element differed by 0.01 e in the median, and by about 0.3 e at most, in perchlorates, where our DFT code's match a calculation with all the electrons."}, "notes": ["A Bader charge is not an oxidation state: in a salt it's usually smaller, and in an alloy it also counts how the atoms share the space.", "Our own script averages the atoms' charges, and gives any maximum of the density on a bond between two like atoms of a non-metal or metalloid to those atoms.", "Electrons between the atoms, as in an electride, count as an atom's unless the density has a maximum there."], "structure": {"cell": {"a": 7.18, "c": 4.362}, "sites": [["Ca", "3f", 0.4048, 0, 0], ["Rh", "2d", "1/3", "2/3", 0.5], ["In", "3g", 0.7451, 0, 0.5]], "relaxed_in": "r²SCAN", "starting_structure": "a calculated one from the Alexandria database"}, "values": {"mean_charges_e": {"Ca": 1.35, "Rh": -1.42, "In": -0.4}, "mean_basin_volumes_Å3": {"Ca": 14.5, "Rh": 29.0, "In": 31.1}}, "ground_state": {"method": "r²SCAN", "program": "our DFT code", "energy_above_hull_meV_per_atom": 108, "magnetic_order": "none"}, "run_times": {"this_property": ["Our DFT code, r²SCAN single point with Bader charges (8 atoms, 588 k-points): 32 s on 4 vCPUs (Intel Xeon)."]}}